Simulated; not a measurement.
{"series": "Core levels after adsorption of compounds of Al on β-Si₃N₄(0001) with 6.0 F and 6.0 NH per nm²", "what_changes": "the ligands", "about": "These values are gathered from the members' own records, and the series may have further members that aren't given here. A pair of members is compared in the methods that have both. The methods disagree on it if two put it in opposite orders, each by more than any stated margin, and it's otherwise too close to tell if one is within that margin. Signs are counted likewise. A percentage is null where the mean size is within the margin. Agreement between methods doesn't show that they're right.", "quantities": [{"quantity": "Al 2p3/2 binding energy from the clean face's vacuum level, in eV", "methods_and_checks": ["Plane-wave PAW DFT in VASP 6.6.1, as the difference of total energies with and without a core hole, corrected on a surface for the hole's periodic images. Each functional takes the same structure, which r²SCAN+rVV10 in our DFT code relaxed, mostly from a learned potential's proposal. Each element's binding energies are tied to one measured line, so the functionals' agreement on their size shows little, and it's their changes between members that test them. The runs have a frozen core, and on our test molecules r²SCAN's 2p shifts of Al, Si, P and S were on average 6 to 7% larger than all-electron PySCF's, by up to 0.6 eV, and some metals' were off by as large a share or more. A small shift whose initial- and final-state parts nearly cancel can be off by a larger one. A member with unlike atoms of an element gives the sort that its note names. Unless the quantity names an element, that atom can be of another element from one member to the next, as the one that binds comes first. Outside metals each face has its own zero, its vacuum level, so a change of binding energy between faces includes that of their potentials, and spectra wouldn't show it as it stands. Members can differ in their site and coverage, and their own records have the known errors."], "members": [{"member": "AlCl3", "note": "2p3/2 of Al in AlCl3, bonded to 3 Cl, and to F of the surface; its sort is unchecked against measurements", "r²SCAN": 81.0, "HSE06": 80.96, "PBEsol": 80.71}, {"member": "AlMe2Cl", "note": "2p3/2 of Al in AlMe2Cl, bonded to 2 C and Cl, and to F of the surface; its sort is unchecked against measurements", "r²SCAN": 79.08, "HSE06": 79.04, "PBEsol": 78.94}, {"member": "AlMe3", "note": "2p3/2 of Al in AlMe3, bonded to 3 C, and to F of the surface; its sort is unchecked against measurements", "r²SCAN": 77.92, "HSE06": 77.86, "PBEsol": 77.83}, {"member": "AlMe2(OiPr)", "note": "2p3/2 of Al in AlMe2(OiPr), bonded to O and 2 C, and to F of the surface; its sort is unchecked against measurements", "r²SCAN": 78.48, "HSE06": 78.44, "PBEsol": 78.37}, {"member": "AlEt3", "note": "2p3/2 of Al in AlEt3, bonded to 3 C, and to F of the surface; its sort is unchecked against measurements", "r²SCAN": 77.67, "HSE06": 77.62, "PBEsol": 77.59}], "agreement": {"margin": 0.1, "all methods": {"on_each_member's_sign": {"agree": 5, "disagree": 0}, "on_each_pair's_order": {"agree": 10, "disagree": 0}}, "HSE06 against r²SCAN": {"on_each_member's_sign": {"agree": 5, "disagree": 0}, "on_each_pair's_order": {"agree": 10, "disagree": 0}, "mean_difference": -0.046, "mean_absolute_difference_as_percent_of_the_mean_size": 0.1, "mean_absolute_difference_in_changes_between_members_as_percent_of_their_mean_size": 0.6}, "PBEsol against r²SCAN": {"on_each_member's_sign": {"agree": 5, "disagree": 0}, "on_each_pair's_order": {"agree": 10, "disagree": 0}, "mean_difference": -0.142, "mean_absolute_difference_as_percent_of_the_mean_size": 0.2, "mean_absolute_difference_in_changes_between_members_as_percent_of_their_mean_size": 6.0}}}, {"quantity": "shift of the named atom's line from the free molecule's, in eV", "methods_and_checks": ["Plane-wave PAW DFT in VASP 6.6.1, as the difference of total energies with and without a core hole, corrected on a surface for the hole's periodic images. Each functional takes the same structure, which r²SCAN+rVV10 in our DFT code relaxed, mostly from a learned potential's proposal. Each element's binding energies are tied to one measured line, so the functionals' agreement on their size shows little, and it's their changes between members that test them. The runs have a frozen core, and on our test molecules r²SCAN's 2p shifts of Al, Si, P and S were on average 6 to 7% larger than all-electron PySCF's, by up to 0.6 eV, and some metals' were off by as large a share or more. A small shift whose initial- and final-state parts nearly cancel can be off by a larger one. A member with unlike atoms of an element gives the sort that its note names. Unless the quantity names an element, that atom can be of another element from one member to the next, as the one that binds comes first. Outside metals each face has its own zero, its vacuum level, so a change of binding energy between faces includes that of their potentials, and spectra wouldn't show it as it stands. Members can differ in their site and coverage, and their own records have the known errors."], "members": [{"member": "AlCl3", "note": "2p3/2 of Al in AlCl3, bonded to 3 Cl, and to F of the surface; counted from free AlCl3's Al bonded to 3 Cl; its sort is unchecked against measurements", "r²SCAN": -1.64, "HSE06": -1.68, "PBEsol": -1.7}, {"member": "AlMe2Cl", "note": "2p3/2 of Al in AlMe2Cl, bonded to 2 C and Cl, and to F of the surface; counted from free AlMe2Cl's Al bonded to 2 C and Cl; its sort is unchecked against measurements", "r²SCAN": -1.38, "HSE06": -1.4, "PBEsol": -1.43}, {"member": "AlMe3", "note": "2p3/2 of Al in AlMe3, bonded to 3 C, and to F of the surface; counted from free AlMe3's Al bonded to 3 C; its sort is unchecked against measurements", "r²SCAN": -1.42, "HSE06": -1.44, "PBEsol": -1.48}, {"member": "AlMe2(OiPr)", "note": "2p3/2 of Al in AlMe2(OiPr), bonded to O and 2 C, and to F of the surface; counted from free AlMe2(OiPr)'s Al bonded to O and 2 C; its sort is unchecked against measurements", "r²SCAN": -0.96, "HSE06": -0.99, "PBEsol": -1.0}, {"member": "AlEt3", "note": "2p3/2 of Al in AlEt3, bonded to 3 C, and to F of the surface; counted from free AlEt3's Al bonded to 3 C; its sort is unchecked against measurements", "r²SCAN": -1.23, "HSE06": -1.26, "PBEsol": -1.28}], "agreement": {"margin": 0.1, "all methods": {"on_each_member's_sign": {"agree": 5, "disagree": 0}, "on_each_pair's_order": {"agree": 9, "disagree": 0, "too_close_to_tell": 1}}, "HSE06 against r²SCAN": {"on_each_member's_sign": {"agree": 5, "disagree": 0}, "on_each_pair's_order": {"agree": 9, "disagree": 0, "too_close_to_tell": 1}, "mean_difference": -0.028, "mean_absolute_difference_as_percent_of_the_mean_size": 2.1, "mean_absolute_difference_in_changes_between_members_as_percent_of_their_mean_size": 3.2}, "PBEsol against r²SCAN": {"on_each_member's_sign": {"agree": 5, "disagree": 0}, "on_each_pair's_order": {"agree": 9, "disagree": 0, "too_close_to_tell": 1}, "mean_difference": -0.052, "mean_absolute_difference_as_percent_of_the_mean_size": 3.9, "mean_absolute_difference_in_changes_between_members_as_percent_of_their_mean_size": 3.2}}}, {"quantity": "Cl 2p3/2 binding energy from the clean face's vacuum level, in eV", "methods_and_checks": ["Plane-wave PAW DFT in VASP 6.6.1, as the difference of total energies with and without a core hole, corrected on a surface for the hole's periodic images. Each functional takes the same structure, which r²SCAN+rVV10 in our DFT code relaxed, mostly from a learned potential's proposal. Each element's binding energies are tied to one measured line, so the functionals' agreement on their size shows little, and it's their changes between members that test them. The runs have a frozen core, and on our test molecules r²SCAN's 2p shifts of Al, Si, P and S were on average 6 to 7% larger than all-electron PySCF's, by up to 0.6 eV, and some metals' were off by as large a share or more. A small shift whose initial- and final-state parts nearly cancel can be off by a larger one. A member with unlike atoms of an element gives the sort that its note names. Unless the quantity names an element, that atom can be of another element from one member to the next, as the one that binds comes first. Outside metals each face has its own zero, its vacuum level, so a change of binding energy between faces includes that of their potentials, and spectra wouldn't show it as it stands. Members can differ in their site and coverage, and their own records have the known errors."], "members": [{"member": "AlCl3", "note": "2p3/2 of Cl in AlCl3, bonded to Al; its sort is unchecked against measurements", "r²SCAN": 204.62, "HSE06": 204.61, "PBEsol": 204.62}, {"member": "AlMe2Cl", "note": "2p3/2 of Cl in AlMe2Cl, bonded to Al; its sort is unchecked against measurements", "r²SCAN": 204.03, "HSE06": 204.0, "PBEsol": 204.05}], "agreement": {"margin": 0.1, "all methods": {"on_each_member's_sign": {"agree": 2, "disagree": 0}, "on_each_pair's_order": {"agree": 1, "disagree": 0}}, "HSE06 against r²SCAN": {"on_each_member's_sign": {"agree": 2, "disagree": 0}, "on_each_pair's_order": {"agree": 1, "disagree": 0}, "mean_difference": -0.02, "mean_absolute_difference_as_percent_of_the_mean_size": 0.0, "mean_absolute_difference_in_changes_between_members_as_percent_of_their_mean_size": 3.4}, "PBEsol against r²SCAN": {"on_each_member's_sign": {"agree": 2, "disagree": 0}, "on_each_pair's_order": {"agree": 1, "disagree": 0}, "mean_difference": 0.01, "mean_absolute_difference_as_percent_of_the_mean_size": 0.0, "mean_absolute_difference_in_changes_between_members_as_percent_of_their_mean_size": 3.4}}}, {"quantity": "C 1s binding energy from the clean face's vacuum level, in eV", "methods_and_checks": ["Plane-wave PAW DFT in VASP 6.6.1, as the difference of total energies with and without a core hole, corrected on a surface for the hole's periodic images. Each functional takes the same structure, which r²SCAN+rVV10 in our DFT code relaxed, mostly from a learned potential's proposal. Each element's binding energies are tied to one measured line, so the functionals' agreement on their size shows little, and it's their changes between members that test them. The runs have a frozen core, and on our test molecules r²SCAN's 2p shifts of Al, Si, P and S were on average 6 to 7% larger than all-electron PySCF's, by up to 0.6 eV, and some metals' were off by as large a share or more. A small shift whose initial- and final-state parts nearly cancel can be off by a larger one. A member with unlike atoms of an element gives the sort that its note names. Unless the quantity names an element, that atom can be of another element from one member to the next, as the one that binds comes first. Outside metals each face has its own zero, its vacuum level, so a change of binding energy between faces includes that of their potentials, and spectra wouldn't show it as it stands. Members can differ in their site and coverage, and their own records have the known errors."], "members": [{"member": "AlMe2Cl", "note": "1s of C in AlMe2Cl, bonded to 3 H and Al; its sort is unchecked against measurements", "r²SCAN": 288.48, "HSE06": 288.52, "PBEsol": 288.56}, {"member": "AlMe3", "note": "1s of C in AlMe3, bonded to 3 H and Al; its sort is unchecked against measurements", "r²SCAN": 288.15, "HSE06": 288.17, "PBEsol": 288.22}, {"member": "AlMe2(OiPr)", "note": "1s of C in AlMe2(OiPr), bonded to 3 H and Al; its sort is unchecked against measurements", "r²SCAN": 288.38, "HSE06": 288.42, "PBEsol": 288.45}, {"member": "AlEt3", "note": "1s of C in AlEt3, bonded to 2 H, C and Al; its sort is unchecked against measurements", "r²SCAN": 288.2, "HSE06": 288.23, "PBEsol": 288.3}], "agreement": {"margin": 0.1, "all methods": {"on_each_member's_sign": {"agree": 4, "disagree": 0}, "on_each_pair's_order": {"agree": 4, "disagree": 0, "too_close_to_tell": 2}}, "HSE06 against r²SCAN": {"on_each_member's_sign": {"agree": 4, "disagree": 0}, "on_each_pair's_order": {"agree": 4, "disagree": 0, "too_close_to_tell": 2}, "mean_difference": 0.0325, "mean_absolute_difference_as_percent_of_the_mean_size": 0.0, "mean_absolute_difference_in_changes_between_members_as_percent_of_their_mean_size": 6.0}, "PBEsol against r²SCAN": {"on_each_member's_sign": {"agree": 4, "disagree": 0}, "on_each_pair's_order": {"agree": 4, "disagree": 0, "too_close_to_tell": 2}, "mean_difference": 0.08, "mean_absolute_difference_as_percent_of_the_mean_size": 0.0, "mean_absolute_difference_in_changes_between_members_as_percent_of_their_mean_size": 8.5}}}]}